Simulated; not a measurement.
{"formula": "CrFe2Rh5", "space_group": "Pbam", "property": "plasma frequency and Fermi velocity", "method": {"name": "r²SCAN", "program": "The DFT code and BoltzTraP2 26.3.1", "known_error": "In our tests on 28 metals, its plasma frequencies missed the measured ones by 13% in the median and were mostly too high, most of all in the magnets Fe and FeSn, at 1.7 and 2.6 times the measured."}, "notes": ["The sums over the Fermi surface are at 300 K, without spin–orbit coupling. The plasma frequency is Drude's, unscreened. All electrons are taken to have one mean free path λ, which isn't calculated. Correlations that make electrons heavier are left out.", "These are the figures of the magnetic order that is given, and can change much with that order.", "The remaining notes are on the crystal's structure and ground state.", "r²SCAN puts the magnetic metals Cr, Fe and Co too low in energy beside many of their compounds, so one that has been made can seem unstable, most of all where that element is among its competing phases.", "r²SCAN can give a metal moments that are too large, or that the real one lacks, and can choose the wrong order."], "caution": "Some of these results are doubtful; see the notes after them.", "structure": {"cell": {"a": 5.3, "b": 10.593, "c": 3.829}, "sites": [["Cr", "2a", 0, 0, 0], ["Fe", "4h", 0.2326, 0.3717, 0.5], ["Rh", "2c", 0, 0.5, 0], ["Rh", "4g", 0.0189, 0.7538, 0], ["Rh", "4h", 0.2317, 0.1207, 0.5]], "relaxed_in": "r²SCAN", "starting_structure": "a calculated one from the Alexandria database"}, "values": {"plasma_frequency_eV": 4.27, "rms_fermi_velocity_1e5_m_per_s": 3.24, "resistivity_times_mean_free_path_1e-16_ohm_m2": 9.67, "lowest_plasma_frequency_eV": 4.02, "highest_plasma_frequency_eV": 4.46, "resistivity_times_mean_free_path_along_best_axis_1e-16_ohm_m2": 9.33, "resistivity_times_mean_free_path_along_worst_axis_1e-16_ohm_m2": 10.3, "spin_polarisation_of_current_percent": -22}, "ground_state": {"method": "r²SCAN", "program": "dft", "energy_above_hull_meV_per_atom": 55, "magnetic_order": "ferrimagnetic"}, "notes_on_the_results": {"notes": ["The plasma frequency is 4.46 eV along a, 4.32 along c and 4.02 along b, with a root mean square of 4.27.", "The resistivity times λ is 9.33 × 10⁻¹⁶ Ω m² along c, 9.42 along a and 10.3 along b, with a harmonic mean of 9.67.", "The mean plasma frequency is 2.67 eV for the majority spin and 3.33 eV for the minority spin, which add in squares. In these sums the two spins have 0.34 and 0.56 states per eV and atom, with root-mean-square velocities of 3.29 and 3.21 × 10⁵ m/s. With one relaxation time, the current's spin polarisation is 22%, in favour of the minority spin.", "A check of the slopes at some points suggests that the interpolation makes the plasma frequency about 3% too low."]}, "run_times": {"this_property": ["r²SCAN single point with band energies, 119 runs (16 atoms, 420 k-points, spin-polarised): from 28 s (bands at 80 k-points) to 2.7 min (bands at 277 k-points) on 16 vCPUs, summing to 1.9 h.", "BoltzTraP2, band interpolation and Boltzmann transport, 5 runs (16 atoms): from 8 s (30 bands, 80 irreducible k-points) to 74 s (33 bands, 2,925 irreducible k-points) on 4 vCPUs (AMD EPYC), summing to 2.1 min.", "BoltzTraP2, band interpolation and Boltzmann transport, 2 runs (16 atoms, 33 bands): 4.5 min (7,938 irreducible k-points) and 19 min (16,058 irreducible k-points) on 32 vCPUs (Intel Xeon).", "Together these used 44 vCPU-hours."]}}